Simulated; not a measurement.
{"material": "amorphous Ni₅₇.₅Nb₄₂.₅", "nominal_atomic_percent": {"Nb": 42.5, "Ni": 57.5}, "how_its_cells_were_made": "The learned potential PET-MAD-S 1.6 cooled 6 melts of about 99 atoms (starting temperature 1800 to 2100 K) at 15 to 17 K/ps, with its pressure corrected to DFT's, to 45% of their starting temperature, and then to 300 K in a few ps. VASP, in r²SCAN at one k-point, without spin, then relaxed each glass's atoms and volume at 0 K. So fast a quench leaves more disorder than a real glass has, and the composition may really crystallise or unmix.", "cells": 6, "density": {"method": "The volume that VASP's r²SCAN gave after the learned potential's quench.", "known_error": "Against 31 measured amorphous metals it was 3% high on average, and its root-mean-square error in a change was 9%.", "g_per_cm3": 8.85}, "resistivity": {"method": "Calculated by the Kubo–Greenwood formula, in r²SCAN without spin, by our plane-wave PAW DFT code, at 500 eV on a shifted 3×3×3 mesh. The formula's delta function is broadened to a half-width of 0.1 eV at 1/e of its height. The cells' conductivities are averaged over the axes and then over the cells. The structure is VASP's relaxed one, with no thermal motion, so the temperature enters only by the Fermi function. Spin–orbit coupling, localisation beyond the cell, and a real sample's impurities, voids and surfaces are left out.", "known_error": "It narrowly missed our bar on 93 measured amorphous metals with under 40% of Mn, Fe and Co. It was about 10% low on average, and the root-mean-square error of the logarithm was 26% (32% among films), against 53% for one constant. By a split made afterwards, the 71 that are based on transition metals give 21% against 28%, with 83% of clearly different pairs in the right order, where our bar is 85%. All ten that measure over 300 µΩ cm came out at 0.4 to 0.7 of that. Only one of the 93 held nitrogen, and none was a boride or phosphide of an early transition metal.", "numerical_tests": "In tests on other cells, a 4×4×4 mesh moved seven resistivities by −2 to +7%. In PBEsol, 200 atoms moved three glasses' by about 1%, and raised a better conductor's by 19%. Our own sum on VASP's matrix elements agreed within 3% in three cells, in r²SCAN and PBEsol.", "cautions": ["Some of these results are doubtful; see the notes after them."], "at_300_k_microohm_cm": 148.0, "its_standard_error_over_the_cells": 3.0, "by_cell_microohm_cm": {"1": 146.0, "2": 141.0, "3": 152.0, "4": 159.0, "5": 151.0, "6": 144.0}, "at_other_broadenings_microohm_cm": {"0.05 eV": 152.0, "0.2 eV": 145.0, "0.4 eV": 138.0}, "notes_on_the_results": {"cautions": ["In cells 1, 3 and 4, the program found no broadening at which the conductivity is level at 300 K.", "Among the checked alloys that were calculated at 100 to 200 µΩ cm, one constant did as well as this method (22%), so a small difference from another such alloy may not be real."]}}, "thermal_conductivity": {"method": "The electrons' part is from the same Kubo–Greenwood sums, in r²SCAN without spin, by our plane-wave PAW DFT code. The vibrations' part is by the harmonic theory of Allen and Feldman, in r²SCAN without spin, by our plane-wave PAW DFT code. That relaxed the atoms of cells 1 and 2 again, and found the force constants by perturbation theory, at 500 eV and Γ with the levels smeared by 0.2 eV. They were interpolated to 4×4×4 wavevectors, and the theory's delta function was given a standard deviation of 0.58 meV. The structure is frozen at every temperature. Anharmonicity and the long free paths of sound waves are left out.", "known_error": "It failed our check on 17 totals from laboratories, with a root-mean-square error of the logarithm of 44%, against 42% for a guess from one resistivity for all. Without one paper's three Fe–Sn films, whose values are indirect, those are 27 and 39%. By a split made afterwards, the seven non-magnetic ones, all bulk glasses of Zr or Pd, give 9 and 15%, but are too few to judge by. The electrons' part has the resistivity's error. In five non-magnetic glasses the vibrations' part was 0.4 to 0.8 of what the measured total leaves after the Wiedemann–Franz law. Only room temperature was compared.", "total_at_300_k_w_per_m_k": 5.76, "electrons_part_at_300_k_w_per_m_k": 4.94, "their_lorenz_number_v2_per_k2": 2.44e-08, "vibrations_part_at_300_k_w_per_m_k": 0.82, "total_by_temperature_w_per_m_k": {"100 K": 2.25, "150 K": 3.19, "200 K": 4.06, "250 K": 4.91, "300 K": 5.76, "400 K": 7.47, "500 K": 9.19, "600 K": 10.9}}, "thermopower": {"method": "The same Kubo–Greenwood sums, in r²SCAN without spin, by our plane-wave PAW DFT code.", "known_error": "It isn't converged in the mesh or the broadening, and halving or doubling that flipped its sign in about a third of 270 alloys. In three papers' nine glasses, eight of them based on Ca or Ga, its sign was right, and its root-mean-square error was 4 µV/K, against 6 for guessing zero. It didn't follow their changes with composition.", "at_300_k_microvolt_per_k": 2.3, "its_standard_error_over_the_cells": 0.7, "at_other_broadenings_microvolt_per_k": {"0.05 eV": 4.2, "0.2 eV": 1.1}}, "density_of_states": {"method": "Our sums over the same levels, in r²SCAN without spin, by our plane-wave PAW DFT code, each broadened by exp(−x²/s²) with s = 0.15 eV, and counting both spins.", "known_error": "It wasn't checked against measurements. A measured Sommerfeld coefficient is larger than the bare one, by the electrons' coupling to vibrations and spins.", "at_the_fermi_level_per_ev_and_atom": 0.87, "bare_sommerfeld_coefficient_mj_per_k2_and_mole_of_atoms": 2.0, "by_depth_below_the_fermi_level_per_ev_and_atom": {"0.5 eV": 1.03, "1 eV": 1.35, "1.5 eV": 1.9, "2 eV": 1.98, "2.5 eV": 2.02, "3 eV": 2.04, "3.5 eV": 1.58, "4 eV": 1.26, "4.5 eV": 0.84, "5 eV": 0.52, "5.5 eV": 0.29, "6 eV": 0.16, "6.5 eV": 0.12, "7 eV": 0.1, "7.5 eV": 0.06, "8 eV": 0.05}}, "thermodynamics": {"method": "Our harmonic sums over the modes of cells 1 and 2, in r²SCAN without spin, by our plane-wave PAW DFT code, at constant volume and with no part for electrons or spins.", "known_error": "They weren't checked against measurements. They leave out anharmonicity, expansion, the glass transition and the configurational entropy.", "heat_capacity_j_per_g_k": {"100 K": 0.206, "150 K": 0.266, "200 K": 0.295, "250 K": 0.31, "300 K": 0.319, "400 K": 0.328, "500 K": 0.333, "600 K": 0.335}, "vibrational_entropy_at_300_k_j_per_k_and_mole_of_atoms": 32.3, "zero_point_energy_mev_per_atom": 32.7}, "run_times": ["r²SCAN ground state and Kubo–Greenwood sums in our DFT code, 6 runs (98 to 99 atoms): 261 to 325 s each on 16 vCPUs (AMD EPYC).", "r²SCAN relaxation, perturbation theory and Allen–Feldman sums in our DFT code, 2 runs (99 atoms): 794 to 809 s each on 16 vCPUs (AMD EPYC)."]}